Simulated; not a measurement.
{"formula": "Ir2S3", "space_group": "Pbcn", "property": "relaxed structure and ground state", "method": {"name": "vdW-DF3-opt2", "program": "VASP 6.6.1", "in_general": "The crystal is relaxed with density functional theory in VASP, a plane-wave PAW code, using vdW-DF3-opt2, a nonlocal van der Waals functional, with spin. DFT starts from a learned potential's guess (PET-MAD or PET-OMat) where that lies near the starting structure, and from the starting structure too where the guess goes far. A few collinear magnetic orders are tried wherever a moment survives, and the relaxation keeps the starting symmetry unless such an order lowers it. All this is at 0 K, for perfectly ordered crystals, without zero-point energy, spin–orbit coupling or a Hubbard U. VASP gives the energies, forces and stresses, and our own optimiser moves the atoms and the cell, with the stress corrected for the finite cutoff."}, "structure": {"cell": {"a": 8.493, "b": 6.037, "c": 6.169}, "sites": [["Ir", "8d", 0.1086, 0.2491, 0.0298], ["S", "4c", 0, 0.5446, 0.25], ["S", "8d", 0.1502, 0.1093, 0.3905]], "relaxed_in": "vdW-DF3-opt2", "starting_structure": "a calculated one from the Materials Project", "before_relaxation": {"space_group": "Pbcn", "cell": {"a": 8.514, "b": 6.04, "c": 6.175}, "sites": [["Ir", "8d", 0.108, 0.2492, 0.0296], ["S", "4c", 0, 0.5447, 0.25], ["S", "8d", 0.1501, 0.1094, 0.3911]]}}, "values": {"volume_Å3_per_atom": 15.82, "density_g_per_cm3": 10.09, "formation_energy_eV_per_atom": -0.449, "band_gap_eV": 0.77, "least_direct_gap_eV": 0.82, "magnetic_order": "none"}, "notes_on_the_results": {"notes": ["Relaxed Ir₂S₃: space group Pbcn, 20 atoms in the primitive cell, 15.82 Å³ per atom, 10.09 g/cm³", "Neighbours: Ir has 6 S at 2.32 to 2.42 Å [IrS₆ octahedron, angles 78 to 109°]. S1 has 4 Ir (2 at 2.32 and 2 at 2.42 Å). S2 has 4 Ir (1 at 2.35, 1 at 2.38 and 2 at 2.41 Å). The shortest Ir–Ir distance is 3.28 Å.", "Formation energy: −0.449 eV per atom, from fcc Ir (space group Fm-3m) and orthorhombic S₈ (space group Fddd).", "Magnetism: no moments survive from a start with parallel spins.", "Band gap (vdW-DF3-opt2): 0.77 eV, indirect, from Γ to a point near k = (0, 0.25, 0). At their nearest, the two edges' k-points lie 0.26 Å⁻¹ apart. The least direct gap is 0.82 eV, at Γ. Here k is in the reciprocal axes of the conventional cell."]}, "run_times": {"this_calculation": ["VASP, vdW-DF3-opt2 single point, 3 runs (20 atoms): from 49 s (64 k-points) to 55 s (3×3×3 k-mesh, spin-polarised, light settings) on 32 vCPUs (AMD EPYC), summing to 2.6 min.", "The learned potential PET-OMat, finite-difference Hessian to precondition DFT's relaxation (20 atoms): 9 s on 4 vCPUs (Intel Xeon).", "VASP, vdW-DF3-opt2 relaxation (20 atoms, 36 k-points, 3 steps): 2.3 min on 32 vCPUs (AMD EPYC).", "VASP, vdW-DF3-opt2 single point with band energies (20 atoms, 72 k-points, bands at 129 k-points): 2.7 min on 32 vCPUs (AMD EPYC).", "Together these used 4.1 vCPU-hours."]}}